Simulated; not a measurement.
{"material": "amorphous SiO₂/largely crystalline HfO₂ with an oxide layer of 75% C and 25% Lu", "family": "dipole layers between amorphous silica and largely crystalline hafnia", "design": {"dopant": "Lu", "codopant": "C", "share": 75}, "added_cations_1e14_per_cm2": {"C": 5.44, "Lu": 1.81}, "method": "Learned potentials made this structure. NEP89 quenched the two films, and PET-MAD relaxed them, and then, with every mass set to 25 u, melted the middle of the stack at 5000 K, held it at 3200 K for 4.5 ps, cooled it to 1400 K in 9 ps and then to 100 K, and relaxed it. r²SCAN at 500 eV (PAW, Γ point, dipole correction) then relaxed it for up to 12 steps, towards 0.12 eV/Å. Atoms tagged 0 stayed where the potentials put them, and those tagged 2 moved as one body. The undoped stacks' and crystalline oxides' values were calculated beforehand in the DFT code, with the same PAW files. A threshold shift is the vacuum step of a blank, which is the same stack with a layer of HfO₂, less this stack's. In trials with C alone, no chain of bonds joined the silica to the hafnia in 12 of 16 cells. The shift of such a cell is that of two separate faces with the oxide between them, and not of a bonded gate stack. About half of the carbon was free CO₂.", "check_against_measurements": "This method missed its check: for six elements, differences between mean shifts were 0.32 V off, where 0.25 was allowed and predicting no change gives 0.44. That supports a large change's direction, and not its size. The other quantities are unchecked. No measured shift was compared for C. No measured shift was compared for Lu.", "limits": "There is no silicon channel, gate metal or fixed charge, and the layer was put at the interface by hand. The potentials have no explicit long-range electrostatics. PET-MAD's energies favour large dipoles more than r²SCAN's do, so it probably exaggerates differences between layers. The slab's free faces can set its gap. The melt's height is fixed by an assumed volume for each oxide, which the added thickness mostly repeats.", "note": "This is one small glass. Its step scatters from glass to glass by 0.6 to 1.2 V, depending on the layer, so only the mean of many is a prediction. A state's shares are as the DFT code divides it among the atoms, and another division would give other shares.", "zero_of_the_shifts": "The blank only adds HfO₂ to HfO₂, which should shift nothing, yet its vacuum step lies 0.26 ± 0.05 V from that of the stack with no layer, for an unknown cause. So the zero of these shifts is unsure by about that much, and those from the blank were mostly more negative than the measured ones.", "threshold_shift_of_all_cells_V": {"mean": -0.466, "standard_error": 0.112, "cells": 119, "mean_from_the_stack_with_no_layer": -0.196}, "r2SCAN": {"vacuum_step_hafnia_less_silica_eV": 2.965, "slab_gap_eV": 0.727, "highest_filled_state_shares": {"O": 0.91, "Si": 0.0, "Hf": 0.04, "Lu": 0.04, "C": 0.0}, "lowest_empty_state_shares": {"O": 0.6, "Si": 0.4, "Hf": 0.0, "Lu": 0.0, "C": 0.0}, "threshold_shift_V": -4.573, "largest_force_left_eV_per_angstrom": 1.641, "dopants": {"C": {"effective_coordination_number": 2.0, "oxygen_bond_angstrom": 1.175, "share_of_its_oxygens_on_Si": 0.0, "share_of_its_oxygens_on_Hf": 0.0}, "Lu": {"effective_coordination_number": 6.31, "oxygen_bond_angstrom": 2.262, "share_of_its_oxygens_on_Si": 0.09, "share_of_its_oxygens_on_Hf": 0.82}}, "Si_O_Si_bridges": 47, "oxygens_on_one_Si": 1, "O_O_bonds": 0}, "structure_from_the_learned_potentials": {"cell_angstrom": [10.5, 10.5, 30.0], "elements": "O O O Si O Si O Si O O O Si Si O Si O Si O O Si O O O Si Si O O O Si Si O Si O Si O Si O Si O Si O O Si O Si O O O O Si O O O O O O O O O O Si O Si O Si O O O O O Si O Hf Hf O Hf O O O O O O Hf O Hf Hf O Hf O Hf O O O O O Hf Hf Hf O O Hf O Hf O O O O Hf Hf O O O Hf O O O Hf O O Hf O O O Hf O O O O O O Hf O Hf O O O Hf O O Hf O O Hf O O O O O O O O O O O Lu C O C Lu C O O O C C C O", "tags": "11101001101000111110100100000011100101010110010010110101001111001000111022211212212212111122111211121212112121212212112221222121211121221212122111111111111111111111111", "positions_angstrom": [[2.936, 5.829, 10.03], [3.988, 1.782, 11.802], [4.432, 0.159, 9.749], [3.048, 6.274, 8.496], [6.426, 7.919, 12.751], [3.704, 4.766, 6.031], [3.866, 1.414, 7.542], [4.389, 0.26, 11.402], [0.542, 9.284, 12.18], [5.513, 8.206, 5.416], [6.875, 5.451, 11.986], [8.765, 9.824, 6.349], [5.03, 0.634, 8.358], [2.208, 0.648, 5.592], [1.999, 8.857, 11.562], [5.914, 10.297, 11.783], [5.595, 7.966, 8.656], [8.34, 8.932, 11.529], [8.541, 1.626, 9.834], [8.962, 6.721, 6.54], [9.412, 4.382, 20.627], [8.94, 5.704, 7.82], [10.147, 10.12, 5.505], [3.18, 6.015, 11.66], [7.987, 1.631, 8.336], [7.657, 6.452, 5.57], [0.04, 3.918, 8.977], [5.44, 9.821, 7.467], [5.764, 9.775, 5.86], [8.961, 4.293, 8.616], [3.305, 9.731, 12.043], [6.739, 8.898, 11.567], [0.995, 1.336, 9.217], [3.611, 1.467, 5.941], [2.461, 5.691, 5.428], [6.037, 6.36, 13.094], [8.666, 0.412, 7.539], [8.989, 2.08, 11.328], [1.766, 6.825, 7.675], [0.9, 10.218, 9.156], [6.324, 6.992, 7.614], [7.844, 4.438, 9.796], [3.736, 3.282, 11.176], [6.371, 1.542, 8.408], [6.106, 6.777, 6.008], [9.262, 0.718, 12.143], [8.414, 3.063, 7.686], [5.112, 5.533, 5.605], [1.954, 9.276, 9.974], [1.471, 6.856, 6.066], [6.309, 8.427, 9.972], [9.99, 9.838, 9.851], [4.819, 0.511, 5.265], [4.472, 8.945, 15.688], [8.879, 8.308, 6.945], [5.298, 3.707, 10.724], [3.632, 4.993, 7.652], [3.628, 3.132, 5.619], [2.162, 7.28, 11.921], [10.47, 2.79, 11.228], [9.678, 9.806, 11.451], [4.546, 6.44, 12.342], [1.202, 9.896, 6.011], [1.726, 8.403, 5.531], [6.881, 4.134, 11.101], [1.096, 9.805, 7.615], [4.09, 7.516, 8.695], [7.354, 10.024, 5.532], [7.738, 2.954, 11.885], [2.51, 3.129, 10.073], [0.912, 2.826, 9.88], [10.402, 6.494, 5.798], [4.075, 9.412, 24.301], [9.332, 9.407, 24.314], [5.222, 0.659, 24.735], [2.946, 9.342, 20.599], [1.76, 4.043, 20.984], [0.295, 2.407, 22.917], [4.64, 2.378, 19.04], [5.547, 5.911, 22.916], [5.218, 4.162, 24.731], [6.943, 7.703, 21.172], [4.071, 5.908, 24.301], [8.078, 2.407, 22.73], [5.87, 0.742, 19.229], [1.413, 0.659, 23.199], [6.912, 4.138, 21.034], [0.315, 7.702, 19.463], [9.453, 4.362, 17.181], [8.087, 6.079, 20.591], [0.298, 9.409, 22.918], [8.073, 5.91, 22.73], [1.685, 0.722, 21.042], [1.71, 2.723, 15.835], [6.838, 5.9, 19.017], [1.407, 7.658, 23.195], [10.494, 4.466, 18.914], [2.942, 2.358, 20.359], [9.403, 6.257, 18.856], [2.781, 0.664, 24.674], [0.302, 0.665, 19.11], [10.475, 7.653, 24.729], [2.894, 5.946, 20.563], [5.217, 7.659, 24.732], [3.89, 7.652, 20.202], [6.913, 0.673, 21.063], [8.036, 0.659, 24.692], [5.913, 4.06, 19.149], [4.072, 2.408, 24.303], [1.761, 2.088, 18.831], [2.82, 5.905, 22.712], [4.296, 9.996, 17.742], [1.409, 4.157, 23.196], [2.826, 9.42, 22.714], [6.29, 5.942, 14.572], [5.553, 9.412, 22.922], [8.5, 2.477, 20.708], [0.554, 7.796, 16.917], [2.778, 4.16, 24.67], [9.329, 2.404, 24.313], [0.292, 5.906, 22.913], [9.442, 7.674, 20.943], [8.032, 7.66, 24.687], [6.663, 4.16, 23.213], [10.474, 4.156, 24.731], [1.48, 5.962, 19.048], [2.825, 2.407, 22.713], [9.649, 0.616, 17.31], [2.778, 7.661, 24.664], [1.549, 9.4, 19.101], [8.187, 9.34, 20.677], [7.976, 7.964, 16.564], [9.327, 5.905, 24.312], [9.762, 2.526, 19.031], [8.031, 4.158, 24.687], [8.081, 9.417, 22.731], [8.163, 9.648, 17.452], [10.479, 0.656, 24.734], [4.171, 4.59, 20.027], [6.667, 0.66, 23.216], [4.063, 4.393, 15.277], [5.552, 2.409, 22.923], [6.662, 7.66, 23.213], [1.528, 7.664, 21.117], [4.929, 1.457, 14.768], [7.22, 2.366, 19.181], [9.961, 5.268, 14.128], [7.094, 2.257, 14.942], [9.672, 2.996, 14.487], [1.882, 7.238, 15.105], [9.492, 9.216, 18.971], [2.013, 0.445, 15.538], [9.454, 0.629, 20.672], [6.939, 9.436, 19.085], [8.28, 2.467, 17.222], [1.227, 7.517, 16.012], [6.834, 0.685, 17.259], [9.822, 4.134, 14.312], [7.773, 5.901, 17.062], [4.407, 5.211, 16.018], [4.626, 5.992, 16.857], [6.676, 3.989, 17.253], [4.206, 0.348, 20.376], [4.392, 9.475, 16.706], [1.866, 1.587, 15.688], [6.002, 1.862, 14.876], [3.073, 4.432, 12.138]]}, "structure_after_r2SCAN": {"cell_angstrom": [10.5, 10.5, 30.0], "elements": "O O O Si O Si O Si O O O Si Si O Si O Si O O Si O O O Si Si O O O Si Si O Si O Si O Si O Si O Si O O Si O Si O O O O Si O O O O O O O O O O Si O Si O Si O O O O O Si O Hf Hf O Hf O O O O O O Hf O Hf Hf O Hf O Hf O O O O O Hf Hf Hf O O Hf O Hf O O O O Hf Hf O O O Hf O O O Hf O O Hf O O O Hf O O O O O O Hf O Hf O O O Hf O O Hf O O Hf O O O O O O O O O O O Lu C O C Lu C O O O C C C O", "tags": "11101001101000111110100100000011100101010110010010110101001111001000111022211212212212111122111211121212112121212212112221222121211121221212122111111111111111111111111", "positions_angstrom": [[2.627, 5.821, 9.947], [4.056, 1.775, 11.73], [4.449, 0.114, 9.732], [3.048, 6.274, 8.496], [6.428, 7.84, 12.734], [3.704, 4.766, 6.031], [3.866, 1.414, 7.542], [4.415, 0.24, 11.384], [0.553, 9.327, 12.186], [5.513, 8.206, 5.416], [6.802, 5.355, 11.991], [8.765, 9.824, 6.349], [5.03, 0.634, 8.358], [2.208, 0.648, 5.592], [1.996, 8.86, 11.587], [5.923, 10.244, 11.774], [5.605, 7.937, 8.69], [8.353, 8.905, 11.575], [8.569, 1.606, 9.81], [8.962, 6.721, 6.54], [6.542, 4.734, 20.049], [8.94, 5.704, 7.82], [10.147, 10.12, 5.505], [3.086, 6.036, 11.499], [7.987, 1.631, 8.336], [7.657, 6.452, 5.57], [0.04, 3.918, 8.977], [5.44, 9.821, 7.467], [5.764, 9.775, 5.86], [8.961, 4.293, 8.616], [3.32, 9.725, 12.008], [6.754, 8.858, 11.58], [0.986, 1.318, 9.243], [3.611, 1.467, 5.941], [2.461, 5.691, 5.428], [5.727, 6.355, 12.762], [8.666, 0.412, 7.539], [8.954, 2.067, 11.322], [1.766, 6.825, 7.675], [0.889, 10.196, 9.17], [6.324, 6.992, 7.614], [7.844, 4.455, 9.782], [3.766, 3.271, 11.131], [6.371, 1.542, 8.408], [6.106, 6.777, 6.008], [9.235, 0.713, 12.132], [8.414, 3.063, 7.686], [5.112, 5.533, 5.605], [1.937, 9.245, 9.982], [1.471, 6.856, 6.066], [6.367, 8.389, 9.97], [9.974, 9.814, 9.857], [4.819, 0.511, 5.265], [2.001, 9.331, 14.861], [8.879, 8.308, 6.945], [5.283, 3.691, 10.56], [3.632, 4.993, 7.652], [3.628, 3.132, 5.619], [2.121, 7.278, 11.978], [10.42, 2.797, 11.229], [9.676, 9.803, 11.467], [4.586, 6.645, 11.578], [1.202, 9.896, 6.011], [1.726, 8.403, 5.531], [6.834, 4.086, 11.034], [1.096, 9.805, 7.615], [4.09, 7.516, 8.695], [7.354, 10.024, 5.532], [7.648, 2.884, 11.786], [2.478, 3.116, 10.104], [0.887, 2.817, 9.899], [10.402, 6.494, 5.798], [1.168, 9.803, 23.576], [6.425, 9.798, 23.589], [2.315, 1.05, 24.01], [0.086, 9.733, 19.889], [-1.195, 4.437, 20.127], [-2.611, 2.798, 22.192], [1.794, 2.761, 18.232], [2.64, 6.302, 22.192], [2.311, 4.553, 24.006], [4.069, 8.091, 20.43], [1.164, 6.3, 23.576], [5.171, 2.799, 22.006], [2.988, 1.136, 18.523], [-1.494, 1.05, 22.474], [4.026, 4.5, 20.316], [-2.531, 8.085, 18.784], [6.815, 4.663, 16.64], [5.249, 6.454, 19.908], [-2.608, 9.8, 22.193], [5.166, 6.302, 22.005], [-1.199, 1.116, 20.294], [-0.029, 3.741, 15.748], [4.051, 6.244, 18.313], [-1.499, 8.049, 22.47], [7.804, 4.795, 18.482], [0.13, 2.764, 19.59], [6.664, 6.568, 18.275], [-0.125, 1.055, 23.949], [-2.528, 1.026, 18.479], [7.568, 8.045, 24.004], [0.105, 6.375, 19.842], [2.311, 8.051, 24.007], [1.085, 8.062, 19.515], [3.995, 1.059, 20.344], [5.129, 1.051, 23.967], [3.096, 4.434, 18.424], [1.166, 2.8, 23.578], [-1.058, 2.485, 18.104], [-0.086, 6.297, 21.987], [1.574, 10.08, 17.014], [-1.498, 4.548, 22.471], [-0.08, 9.811, 21.989], [5.271, 5.826, 14.169], [2.646, 9.803, 22.197], [5.628, 2.83, 20.019], [-2.216, 8.106, 16.196], [-0.129, 4.552, 23.945], [6.423, 2.796, 23.588], [-2.614, 6.297, 22.188], [6.588, 8.082, 20.26], [5.126, 8.051, 23.962], [3.756, 4.551, 22.488], [7.568, 4.547, 24.006], [-1.275, 6.409, 18.338], [-0.082, 2.798, 21.988], [6.809, 1.017, 16.656], [-0.128, 8.052, 23.939], [-1.279, 9.768, 18.382], [5.312, 9.716, 19.965], [5.269, 8.356, 15.932], [6.42, 6.296, 23.587], [6.983, 2.883, 18.466], [5.125, 4.55, 23.962], [5.175, 9.808, 22.006], [5.365, 10.051, 16.737], [7.572, 1.048, 24.009], [1.292, 4.887, 19.35], [3.76, 1.052, 22.491], [1.838, 5.373, 14.365], [2.645, 2.801, 22.198], [3.756, 8.052, 22.488], [-1.303, 8.058, 20.399], [2.417, 1.791, 14.693], [4.392, 2.712, 18.445], [8.29, 5.463, 14.505], [4.665, 2.292, 14.514], [7.827, 3.198, 14.614], [-0.439, 7.634, 14.761], [6.661, 9.597, 18.274], [-0.272, 1.426, 15.583], [6.564, 0.969, 20.0], [4.108, 9.909, 18.314], [5.6, 2.888, 16.557], [-1.316, 7.856, 15.491], [3.949, 1.111, 16.393], [8.015, 4.342, 14.666], [5.24, 6.211, 16.412], [1.956, 6.025, 15.315], [2.05, 6.696, 16.277], [3.9, 4.372, 16.544], [1.32, 0.773, 19.627], [1.799, 9.718, 15.932], [-0.149, 2.583, 15.729], [3.594, 1.862, 14.965], [3.215, 4.498, 12.058]]}, "run_times": ["melt and quench of 2 cells with the learned potential PET-MAD, 64 runs (167 atoms): 2,391 to 5,762 s each on 4 vCPUs (AMD EPYC, Intel Xeon).", "r²SCAN relaxation, 122 runs (167 atoms): 195 to 1,183 s each on 16 vCPUs (AMD EPYC, Intel Xeon).", "HSE06 single point, 4 runs (167 atoms): 502 to 599 s each on 16 vCPUs (AMD EPYC).", "r²SCAN relaxation (167 atoms): 534 s on 16 vCPUs (AMD EPYC)."]}